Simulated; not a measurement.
{"formula": "Sr6RhAu2N", "space_group": "P2_1/c", "property": "electric field gradients and quadrupole couplings", "method": {"name": "r²SCAN", "program": "dft", "known_error": "These runs use's own PAW data, which differ from the ground state's."}, "notes": ["The gradients are for atoms at rest. Vzz is the tensor's principal value of largest size. A coupling is the size of eQVzz/h, for the isotope's tabulated quadrupole moment Q (Stone, IAEA, INDC(NDS)-0833, 2021). A site's number counts its element's sites in the structure's order.", "Spin–orbit coupling is left out, which can move the gradients at and beside Au. In our tests it moved some heavy elements' by next to nothing, and Bi's in Bi₂Se₃ by over half."], "caution": "Some of these results are doubtful; see the notes after them.", "values": {"sites": {"Sr1": {"Vzz_1e21_V_per_m2": -10.5, "asymmetry": 0.07, "isotope": "87Sr", "quadrupole_coupling_size_MHz": 77.5, "highest_NQR_line_MHz": 12.9}, "Sr2": {"Vzz_1e21_V_per_m2": -10.9, "asymmetry": 0.15, "isotope": "87Sr", "quadrupole_coupling_size_MHz": 80.2, "highest_NQR_line_MHz": 13.3}, "Sr3": {"Vzz_1e21_V_per_m2": -10.9, "asymmetry": 0.41, "isotope": "87Sr", "quadrupole_coupling_size_MHz": 80.6, "highest_NQR_line_MHz": 13.3}, "Rh": {"Vzz_1e21_V_per_m2": -1.77, "asymmetry": 0.79}, "Au": {"Vzz_1e21_V_per_m2": 8.89, "asymmetry": 0.73, "Vzz_axis": "at 26° to its shortest bond (to Sr)", "isotope": "197Au", "quadrupole_coupling_size_MHz": 118, "highest_NQR_line_MHz": 63.7}, "N": {"Vzz_1e21_V_per_m2": 1.04, "asymmetry": 0.58, "isotope": "14N", "quadrupole_coupling_size_MHz": 0.515, "highest_NQR_line_MHz": 0.46}}}, "structure": {"cell": {"a": 7.188, "b": 7.926, "c": 12.568, "beta": 123.03}, "sites": [["Sr", "4e", 0.1455, 0.1731, 0.4467], ["Sr", "4e", 0.2784, 0.7037, 0.4415], ["Sr", "4e", 0.3845, 0.0332, 0.2655], ["Rh", "2a", 0, 0, 0], ["Au", "4e", 0.2007, 0.0985, 0.7443], ["N", "2d", 0.5, 0, 0.5]], "relaxed_in": "r²SCAN", "starting_structure": "a calculated one from the Alexandria database"}, "ground_state": {"method": "r²SCAN", "program": "dft", "energy_above_hull_meV_per_atom": 76, "magnetic_order": "none"}, "notes_on_the_results": {"notes": ["At Au, a coarser mesh of k-points changes the gradient by 5%.", "By Löwdin's projections in the DFT code, Au's d orbitals hold 9.71 electrons, and dxy + dx²−y² − (dxz + dyz)/2 − dz² is +0.01, with z along the axis of Vzz. These counts move charge from anions to cations, so they compare only between sites with like neighbours, and to about 0.03 electron. A positive imbalance makes Vzz more positive, but uneven p orbitals, which aren't counted, often outweigh it.", "The gradient at Au is less sure than the known error says. Those of linear gold(I) were 11 to 38% too small, and those of square-planar gold(III) up to 1.9 mm/s off, most of all where the measured one is near zero.", "At Sr1, Sr2, Sr3, Rh and N, a coarser mesh of k-points may change the gradient by up to a quarter, or by 0.04 × 10²¹ V/m² where it is small."]}, "run_times": {"this_property": ["r²SCAN single point with electric field gradients (20 atoms, 336 k-points): 2.0 min on 16 vCPUs (Intel Xeon).", "r²SCAN single point with electric field gradients on a coarser k-mesh as a check (20 atoms, 160 k-points): 3.7 min on 4 vCPUs (Intel Xeon).", "r²SCAN single point (20 atoms, 160 k-points): 94 s on 16 vCPUs (Intel Xeon).", "Together these used 72 vCPU-minutes."]}}